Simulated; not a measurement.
{"formula": "C12H14MnN4O14", "space_group": "P-1", "property": "relaxed structure and formation energy", "method": {"name": "r²SCAN+U+rVV10 (U = 1.7 eV on Mn)", "program": "dft", "known_error": "On molecular and organic crystals with hydrogen in our tests, none with a Hubbard U, it put 14 formation energies 0.1 eV per atom below their measured enthalpies, and made volumes 5% too small, on average. Its competing phases and elements may have used any of our builds. Put on one zero, their energies agreed within 0.13 meV per atom in nine of ten, but about one magnetic run in fifty ended in another state."}, "notes": ["The hull is built from a list of measured and predicted phases of these elements, in the same method. Most of those were relaxed by a learned potential and then loosely by DFT, which in a few left the potential's cell as it was.", "The energies of the metals with a U, and of O₂, F₂ and Cl₂, each have a shift that is fitted to measured formation enthalpies.", "The formation energy leaves out zero-point energy, which matters with so much hydrogen.", "An organic compound can lie far above the hull and still keep, since its bonds change only over high barriers.", "The groups are judged by their atoms' distances, and leave out bonds to metals.", "A label such as C1 counts that element's sites, in the structure's order.", "Our list of phases has no other structure of this formula, so none was compared.", "In our tests on oxides, the gap in r²SCAN with a U missed measured ones by 0.5 eV on average, and was about as often too wide as too narrow.", "r²SCAN+U+rVV10 can choose the wrong magnetic order, or give one to a crystal that really has none."], "caution": "Some of these results are doubtful; see the notes after them.", "values": {"formation_energy_eV_per_atom": -0.56, "energy_above_hull_meV_per_atom": 381, "band_gap_eV": 0.76, "gap_is_direct": true, "least_direct_gap_eV": 0.76, "density_g_per_cm3": 1.97, "volume_Å3_per_atom": 9.26, "magnetic_order": "ferromagnetic", "kind_of_order_is_decided_in_this_method": false, "net_moment_μB_per_formula_unit": 5.0, "covalent_groups_of_non_metals_per_formula_unit": {"C6H3N2O5": 2, "H2O": 4}, "dimensions_of_bonding": 0, "is_polar": false, "nearest_neighbours_Å": {"O–H": 0.97, "C–H": 1.08, "O–N": 1.23, "C–O": 1.25, "C–N": 1.36, "Mn–O": 2.11}, "neighbours": {"Mn": "6 O (2 at 2.11, 2 at 2.12 and 2 at 2.19 Å) [MnO₆ octahedron, angles 80 to 100°]", "C1": "2 O at 1.25 and 1.26 Å (124° apart) and 1 C at 1.51 Å", "C2 and C6": "1 N at 1.37 to 1.44 Å and 2 C at 1.38 to 1.51 Å", "C3 and C4": "1 H at 1.08 Å and 2 C at 1.37 to 1.39 Å (C–C–C 118 to 120°)", "C5": "1 H at 1.08 Å, 1 N at 1.36 Å and 1 C at 1.37 Å (N–C–C 121°)", "O1": "2 H at 0.97 and 0.99 Å (109° apart) and 1 Mn at 2.19 Å", "O2": "1 C at 1.26 Å and 1 Mn at 2.11 Å (C–O–Mn 127°)", "O3": "1 C at 1.25 Å", "O4": "2 H at 0.97 and 0.98 Å (105° apart)", "O5": "1 N at 1.29 Å and 1 Mn at 2.12 Å (N–O–Mn 117°)", "O6 and O7": "1 N at 1.23 Å", "N1": "1 O at 1.29 Å and 2 C at 1.36 and 1.37 Å", "N2": "2 O at 1.23 Å (124° apart) and 1 C at 1.44 Å", "H1 and H3": "1 O at 0.98 to 0.99 Å, facing 1 O at 1.69 to 1.75 Å (O–H···O 174 to 177°)", "H2": "1 O at 0.97 Å, facing 1 O at 1.89 Å (O–H···O 163°)", "H4": "1 O at 0.97 Å, facing 1 O at 2.26 Å (O–H···O 169°)", "H5, H6 and H7": "1 C at 1.08 Å"}, "lowest_mixture_of_other_formulas": [{"formula": "NH4HCO3", "space_group": "Pccn", "share_of_atoms": 0.556, "formation_energy_eV_per_atom": -0.981, "structure_is_from": "the Materials Project"}, {"formula": "C3H3O3N3", "space_group": "C2/c", "share_of_atoms": 0.133, "formation_energy_eV_per_atom": -0.724, "structure_is_from": "the Materials Project"}, {"formula": "C", "share_of_atoms": 0.133}, {"formula": "MnCO3", "space_group": "R-3c", "share_of_atoms": 0.111, "formation_energy_eV_per_atom": -1.842, "structure_is_from": "the Materials Project"}, {"formula": "CO2", "space_group": "Pa-3", "share_of_atoms": 0.067, "formation_energy_eV_per_atom": -1.419, "structure_is_from": "the Materials Project"}], "energy_above_that_mixture_meV_per_atom": 381}, "measured": ["Measured at 297 K: a = 7.566 Å, b = 7.766 Å, c = 8.582 Å, α = 65.57°, β = 78.95° and γ = 89.14° (Acta Crystallographica E, 2006; COD 2209672). The relaxed volume is 7.3% smaller. In the measured cell, the relaxed fractional coordinates put every atom but H within 0.20 Å of its measured place, and every H within 0.31 Å. A measured place of H is often rough, above all where it was found with X-rays, which hardly see H and put it too near the atom that it is bonded to.", "Measured: volume 9.99 Å³/atom (297 K, diffraction)."], "structure": {"cell": {"a": 7.305, "b": 7.746, "c": 8.346, "alpha": 63.85, "beta": 80.07, "gamma": 88.87}, "sites": [["Mn", "1a", 0, 0, 0], ["C", "2i", 0.1123, 0.3106, 0.099], ["C", "2i", 0.2795, 0.3616, 0.9478], ["C", "2i", 0.3596, 0.5474, 0.8618], ["C", "2i", 0.4147, 0.5406, 0.3322], ["C", "2i", 0.5055, 0.2753, 0.7576], ["C", "2i", 0.4887, 0.4047, 0.2776], ["O", "2i", -0.0023, 0.266, 0.7514], ["O", "2i", 0.0046, 0.8234, 0.8668], ["O", "2i", 0.101, 0.4135, 0.1811], ["O", "2i", 0.1525, 0.7685, 0.5054], ["O", "2i", 0.29, 0.0497, 0.9742], ["O", "2i", 0.2903, 0.1599, 0.5052], ["O", "2i", 0.4382, 0.1132, 0.2803], ["N", "2i", 0.3553, 0.2273, 0.8943], ["N", "2i", 0.4007, 0.2129, 0.3614], ["H", "2i", 0.0563, 0.7503, 0.3428], ["H", "2i", 0.0596, 0.6287, 0.2299], ["H", "2i", 0.0651, 0.7077, 0.6218], ["H", "2i", 0.186, 0.8951, 0.4919], ["H", "2i", 0.3, 0.6534, 0.9035], ["H", "2i", 0.2955, 0.5054, 0.4404], ["H", "2i", 0.4457, 0.8424, 0.2706]], "relaxed_in": "r²SCAN+U+rVV10 (U = 1.7 eV on Mn)", "before_relaxation": {"source": "a measured one from the Crystallography Open Database", "space_group": "P-1", "cell": {"a": 7.566, "b": 7.766, "c": 8.582, "alpha": 65.57, "beta": 78.95, "gamma": 89.14}, "sites": [["Mn", "1a", 0, 0, 0], ["C", "2i", 0.1094, 0.3108, 0.1007], ["C", "2i", 0.2741, 0.3593, 0.9517], ["C", "2i", 0.3527, 0.5421, 0.8671], ["C", "2i", 0.4258, 0.5534, 0.3166], ["C", "2i", 0.4968, 0.2666, 0.771], ["C", "2i", 0.4997, 0.4159, 0.2667], ["O", "2i", 0, 0.2569, 0.7607], ["O", "2i", 0.0076, 0.8152, 0.8736], ["O", "2i", 0.1035, 0.4091, 0.1848], ["O", "2i", 0.1485, 0.7749, 0.4985], ["O", "2i", 0.2825, 0.0471, 0.9783], ["O", "2i", 0.3121, 0.1771, 0.4945], ["O", "2i", 0.4465, 0.1215, 0.277], ["N", "2i", 0.3484, 0.2241, 0.9011], ["N", "2i", 0.4145, 0.2235, 0.3538], ["H", "2i", 0.039, 0.757, 0.322], ["H", "2i", 0.05, 0.656, 0.226], ["H", "2i", 0.08, 0.728, 0.596], ["H", "2i", 0.184, 0.893, 0.476], ["H", "2i", 0.306, 0.636, 0.9005], ["H", "2i", 0.3258, 0.5238, 0.4076], ["H", "2i", 0.4537, 0.8288, 0.2586]]}}, "notes_on_the_results": {"notes": ["DFT reaches this structure both by itself and after a learned potential has taken the relaxation's first steps. No distortion of lower symmetry was looked for, except any that an order of spins or orbitals brings, so the crystal may be unstable against one.", "Another state ties with parallel spins, which are shown by convention.", "Its volume ends 7% smaller than in the measured structure from which it began. The calculation leaves out thermal and zero-point expansion.", "The strongest bonds, judged by their lengths, form separate MnC₁₂O₁₂N₄H₁₀ and H₂O groups, and the shortest contact between those is O–H at 1.69 Å. Between atoms other than H it is O–O at 2.68 Å.", "The formation energy is relative to Mn's fitted energy, graphite, O₂'s fitted energy, N₂ molecules and H₂ molecules.", "The magnetic order is undecided, since the lowest states are too close to rank with confidence. The spins lie 7.3 Å or more apart and hardly couple, so they would be paramagnetic at all but the lowest temperatures.", "Occupations of the d shells' natural orbitals, out of 1 for each spin, with U = 1.7 eV on Mn: Mn, majority 1.00 × 2, 0.99 × 2, 0.92 and minority 0.10, 0.09, 0.03, 0.02 × 2.", "The band gap is direct, at the zone-boundary point k = (0.5, 0, 0). Both edges of the gap belong to the majority spin. Here k is in the reciprocal axes of the conventional cell."]}, "run_times": {"relaxation_and_ground_state": ["The learned potential PET-OMat, first guess at the structure, which DFT may not use (45 atoms): 25 s on 4 vCPUs (AMD EPYC).", "r²SCAN+U+rVV10 single point, 18 runs (spin-polarised): from 9 s (45 atoms, 36 k-points, light settings) to 44 s (45 atoms, 144 k-points) on 16 vCPUs (AMD EPYC), summing to 5.1 min.", "r²SCAN+U+rVV10 relaxation, 6 runs (spin-polarised): from 22 s (45 atoms, 60 k-points, 2 steps) to 75 s (45 atoms, 48 k-points, 14 steps) on 16 vCPUs (AMD EPYC), summing to 4.8 min.", "r²SCAN+U+rVV10 single point with band energies, 2 runs (45 atoms, 120 k-points, spin-polarised): 34 s (bands at 7 k-points) and 95 s (bands at 203 k-points) on 16 vCPUs.", "Together these used 3.2 vCPU-hours."]}}